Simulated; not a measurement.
{"formula": "Ag2Au9Ga", "space_group": "P4/mmm", "property": "optical response and colour of a metal", "method": {"name": "r²SCAN", "program": "dft", "known_error": "In our tests on 21 metals, its reflectance near 633 nm missed the measured one by 4 percentage points in the median, but by 19 to 28 in copper, TiN and AuAl₂, and in an earlier test by 38 in VN."}, "notes": ["The spectrum is that of independent particles, without local fields or spin–orbit coupling. The free electrons' damping isn't calculated, but taken as 0.1 eV. The transitions between bands are smeared by 0.1 eV, and their lifetimes, which would smooth peaks and dips, are left out.", "A reflectance is a flat surface's at normal incidence, and the colour is that of its mirror reflection in daylight. They and ε are means over polarisations. The film is free-standing and has that mean ε, and the sunlight is AM1.5G. The sphere is far smaller than the wavelength, and a value for a range is a mean over photon energy.", "r²SCAN puts the filled d bands of Au too high, so any transitions from them begin too low, in a true metal by some tenths of an eV.", "The lowest plasmon is taken as the first energy at which ε₁ rises through zero with an ε₂ under 2, or under 5 if that zero is sharp."], "structure": {"cell": {"a": 4.136, "c": 12.149}, "sites": [["Ag", "2g", 0, 0, 0.3326], ["Au", "1c", 0.5, 0.5, 0], ["Au", "2e", 0, 0.5, 0.5], ["Au", "2h", 0.5, 0.5, 0.3325], ["Au", "4i", 0, 0.5, 0.1633], ["Ga", "1a", 0, 0, 0]], "relaxed_in": "r²SCAN", "starting_structure": "a calculated one from the Alexandria database"}, "values": {"unscreened_plasma_energy_of_free_electrons_eV": 7.11, "least_unscreened_plasma_energy_over_polarisations_eV": 6.96, "polarisation_of_plasmon_and_onset": "none, as they are those of the mean ε", "lowest_plasmon_eV": null, "interband_onset_eV": null, "reflectance_percent": {"450 nm": 48, "550 nm": 63, "633 nm": 83, "650 nm": 84}, "permittivity_at_633_nm": {"ε1": -13, "ε2": 5.4}, "interband_ε2": {"0.5 eV": 102, "0.75 eV": 36, "1 eV": 17, "1.25 eV": 12, "1.5 eV": 8.1, "2 eV": 4.6, "3 eV": 8.4, "5 eV": 4.6}, "plasmonic_quality_−ε1/ε2_at_633_nm": 2.4, "colour_CIELAB": {"L*": 85, "a*": 11, "b*": 16, "C*": 19}, "sunlight_absorbed_by_an_opaque_piece_percent": 22, "daylight_through_a_10_nm_film_percent": 49, "width_of_hyperbolic_range_eV": 0.0, "absorption_of_a_small_sphere_in_water_um2_per_um3": {"400 to 700 nm": 28, "700 to 1350 nm": 1.7}, "mean_interband_ε2_from_800_to_2500_nm": 27}, "ground_state": {"method": "r²SCAN", "program": "dft", "energy_above_hull_meV_per_atom": 31, "magnetic_order": "none"}, "notes_on_the_results": {"notes": ["The free electrons' plasma energy is 7.11 eV (7.2 across c and 7.0 along c). The mean ε₁ first rises through zero at 5.60 eV, but with an ε₂ of 4.4 that is too damped to count as a plasmon. With such a loss a zero counts only if its width is under a fifth of its energy, and this one's width is more than that energy. The mean ε has no plasmon up to 24 eV.", "Up to 8 eV, the mean ε₂ of the transitions between bands has a local peak of 8.6 at 2.9 eV. It is already over 1 at 0.3 eV, the lowest energy that is looked at, so no onset is given.", "At 633 nm, depending on the polarisation, it reflects 84% across c and 81% along c, a contrast of 3 points.", "Between 0.5 and 5 eV, a small sphere of it in water absorbs with its most prominent peak at 2.28 eV, where its cross-section for each volume is 39 μm² per μm³ and ε is −5.0 + 5.1i for the polarisation that absorbs most. By 5 eV that cross-section has risen further, to 80. The sphere's plasmon needs ε₁ near −3.5 and a small ε₂.", "From 5.51 eV to 5.64 eV, ε₁ is negative for one polarisation and positive for another. But to count as hyperbolic it has to be larger in size than ε₂ in both, and no such range is 0.05 eV wide. Within that stretch it comes nearest at 5.58 eV, where ε is −0.06 + 4.4i across c and 0.07 + 4.4i along c."]}, "run_times": {"this_property": ["r²SCAN single point with independent-particle optics (12 atoms, 288 k-points, 178 bands, k·p interpolation between the k-points): 2.5 min on 4 vCPUs (AMD EPYC)."]}}